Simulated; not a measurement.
{"formula": "TlMnPuS3", "space_group": "P2_1/m", "property": "refractive index and optical absorption", "method": {"name": "r²SCAN+rVV10 by independent particles, moved to HSE06's gap, without excitons, local fields, phonons or spin–orbit coupling", "program": "dft", "known_error": "We have no test on magnets, and in our tests on 54 other crystals with direct gaps over 1.2 eV, it missed the refractive index measured below the gap by 3% on average."}, "notes": ["Spin–orbit coupling, which is left out, splits a partly filled f shell, and may change the gap and this spectrum markedly.", "HSE06 can hold up moments and open a false gap in a compound that is really a metal, as many with one d electron or a mixed valence are.", "The onsets share the error of HSE06's gap. We have no test on such magnets, and in our tests on four magnetic dioxides of actinides HSE06 missed the measured gap by 0.3 eV on average.", "The remaining notes are on the crystal's structure and ground state.", "A partly filled 5f shell has several states in r²SCAN, and a calculation can end in one that is up to 0.1 eV per atom above the lowest, with another gap and another ranking of the magnetic orders.", "r²SCAN puts the filled 5f levels of plutonium too high and the empty ones too low, so the real gap may be much wider than r²SCAN's.", "r²SCAN+rVV10 can choose the wrong magnetic order, or give one to a crystal that really has none."], "caution": "Some of these results are doubtful; see the notes after them.", "values": {"refractive_index_at_long_wavelengths": 2.41, "electronic_permittivity": 5.8, "refractive_index_at_589_nm": 2.57, "refractive_index_at_589_nm_by_polarisation": {"at 37° from a": 2.36, "at 50° from c": 2.66, "along b": 2.68}, "birefringence_at_long_wavelengths": 0.222, "birefringence_at_589_nm": 0.319, "abbe_number": null, "onset_of_direct_absorption_at_1_per_μm_eV": 2.53, "onset_above_band_gap_eV": 0.4, "onset_of_direct_absorption_at_10_per_μm_eV": 3.1, "direct_absorption_at_589_nm_per_μm": 0, "efficiency_of_an_ideal_solar_cell_0.5_μm_thick_by_direct_absorption_percent": 10.4}, "structure": {"cell": {"a": 8.648, "b": 4.106, "c": 9.176, "beta": 103.83}, "sites": [["Tl", "2e", 0.1971, 0.25, 0.2166], ["Mn", "2e", 0.0778, 0.25, 0.6012], ["Pu", "2e", 0.6678, 0.25, 0.1487], ["S", "2e", 0.1185, 0.25, 0.8649], ["S", "2e", 0.5468, 0.25, 0.8429], ["S", "2e", 0.8074, 0.25, 0.466]], "relaxed_in": "r²SCAN+rVV10", "starting_structure": "a calculated one from the Alexandria database"}, "ground_state": {"method": "r²SCAN+rVV10", "program": "dft", "energy_above_hull_meV_per_atom": 41, "magnetic_order": "antiferromagnetic"}, "notes_on_the_results": {"notes": ["Every transition is moved up by 1.76 eV, which makes the least direct gap 2.39 eV, as in HSE06. The band gap in HSE06 is 2.13 eV, and without phonons nothing is absorbed between the two.", "The transition across r²SCAN+rVV10's least direct gap is weak: its Kane energy 2|p|²/m is 0.02 eV, as a mean over polarisations. The first transition at that point whose mean Kane energy is 1 eV or more lies 1.30 eV higher.", "Some polarisation reaches 1 per μm at 2.39 eV, and at 2.85 eV all of them do, a spread of 0.46 eV. The first polarisation lies along b and the last at 30° from c, 90° apart. In between, the strongest absorption falls back to 0.70 per μm, at 2.50 eV.", "Up to 9 eV, the mean ε₂, smoothed by 0.1 eV, has peaks of 3.6 at 3.5 eV and 8.3 at 7.2 eV.", "The mean index rises by 0.2237 from 656 to 486 nm, for an Abbe number of 7.0, which doesn't count, since the crystal absorbs at or near those wavelengths.", "Sunlight (AM1.5G) offers 11.9 mA/cm² above the band gap of 2.13 eV, of which a film 500 nm thick on a mirror, with no reflection at its front, absorbs 6.2 by direct transitions. With only the radiative loss of a perfect absorber with that gap, a film's efficiency would be 10.4%. That is as uncertain as the absorption near the edge.", "The shift exceeds the gap that it corrects, so the strength of the absorption near the edge is uncertain. Where that absorption is strong, the index is uncertain too, even at long wavelengths. In a magnet one shift for all transitions is crude, and those within an ion's own shell, which colour many such crystals, are missing. With Tl and Pu, spin–orbit coupling could lower the edge by anything from almost nothing to about 1.2 eV, and no value from this spectrum is corrected for that. If p, d or f levels of Tl and Pu form a band edge, spin–orbit coupling mixes them, which can brighten a weak or forbidden transition, though not one that parity forbids, and can shrink the spread between polarisations. r²SCAN+rVV10 misplaces the f levels of Pu, so the transitions from or to them are unreliable.", "The remaining notes are on the crystal's structure and ground state.", "The ground state's moments on plutonium are the spins alone, without the orbital moments that spin–orbit coupling brings. The real moments on plutonium, and their order, may be quite different, or they may vanish."]}, "run_times": {"this_property": ["HSE06 single point with band energies (24 atoms, 15 k-points, bands at 11 k-points, spin-polarised): 22 min on 16 vCPUs (AMD EPYC).", "HSE06 single point with band energies (24 atoms, 15 k-points, bands at 11 k-points, spin-polarised): 17 min on 32 vCPUs (Intel Xeon).", "PBEsol+U single point, 2 runs (24 atoms, 6 k-points, spin-polarised): 44 to 90 s each on 4 vCPUs (Intel Xeon).", "PBEsol+U search for the lowest filling of the orbitals (24 atoms, 6 k-points, spin-polarised, light settings): 3.5 min on 4 vCPUs (Intel Xeon).", "r²SCAN+rVV10 single point with independent-particle optics, 2 runs (24 atoms, 72 k-points, spin-polarised): 3.9 min (1 k-point for the optics, 105 empty bands) and 86 min (182 empty bands, k·p interpolation between the k-points) on 16 vCPUs (Intel Xeon).", "Together these used 39 vCPU-hours."]}}